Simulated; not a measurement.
{"formula": "Na2PdPtO4", "space_group": "P2/m", "property": "refractive index and optical absorption", "method": {"name": "r²SCAN by independent particles, moved to HSE06's gap, without excitons, local fields, phonons or spin–orbit coupling", "program": "dft", "known_error": "In our tests on 54 crystals with direct gaps over 1.2 eV, it missed the refractive index measured below the gap by 3% on average, while Abbe numbers were about a quarter too high, and absorption near the edge was often only half the measured."}, "notes": ["If p, d or f levels of Pt form a band edge, spin–orbit coupling mixes them, which can brighten a weak or forbidden transition, though not one that parity forbids, and can shrink the spread between polarisations.", "If this gap lies between the filled and the empty d levels of Pd and Pt, excitations within that shell can absorb light far below it.", "The onsets share the error of HSE06's gap. We have no test on such crystals, and in our tests on nine compounds of Pd, Pt or Ir without moments, none an oxide, fluoride or chloride, HSE06 missed the measured gap by 0.3 eV on average, either way.", "Coordinates of k are in the reciprocal axes of the conventional cell.", "The remaining notes are on the crystal's structure and ground state.", "In our tests on compounds of Rh, Ir, Pd, Pt or Au with oxygen or a halogen, the gap in r²SCAN was typically 30 to 50% narrower than HSE06's, which may itself be too wide."], "structure": {"cell": {"a": 5.859, "b": 3.043, "c": 5.995, "beta": 116.22}, "sites": [["Na", "1a", 0, 0, 0], ["Na", "1h", 0.5, 0.5, 0.5], ["Pd", "1c", 0, 0, 0.5], ["Pt", "1e", 0.5, 0.5, 0], ["O", "2m", 0.431, 0, 0.1861], ["O", "2n", 0.1237, 0.5, 0.754]], "relaxed_in": "r²SCAN", "starting_structure": "a calculated one from the Alexandria database"}, "values": {"refractive_index_at_long_wavelengths": 2.3, "electronic_permittivity": 5.29, "refractive_index_at_589_nm": 2.43, "refractive_index_at_589_nm_by_polarisation": {"at 25° from a": 2.11, "along b": 2.51, "at 51° from c": 2.64}, "birefringence_at_long_wavelengths": 0.403, "birefringence_at_589_nm": 0.523, "abbe_number": 12, "onset_of_direct_absorption_at_1_per_μm_eV": 3.3, "onset_above_band_gap_eV": 0.54, "onset_of_direct_absorption_at_10_per_μm_eV": 3.44, "direct_absorption_at_589_nm_per_μm": 0, "efficiency_of_an_ideal_solar_cell_0.5_μm_thick_by_direct_absorption_percent": 2.2}, "ground_state": {"method": "r²SCAN", "program": "dft", "energy_above_hull_meV_per_atom": 32, "magnetic_order": "none"}, "notes_on_the_results": {"notes": ["Every transition is moved up by 1.46 eV, which makes the least direct gap 3.05 eV, as in HSE06. The band gap in HSE06 is 2.76 eV, and without phonons nothing is absorbed between the two.", "The transition across r²SCAN's least direct gap, at the zone-boundary point k = (0, 0.5, 0.5), is forbidden or nearly so: its Kane energy 2|p|²/m is under 0.01 eV. No transition at that point up to 3.0 eV higher has a mean Kane energy of 1 eV.", "Some polarisation reaches 1 per μm at 3.28 eV, and at 3.47 eV all of them do, a spread of 0.19 eV. The first polarisation lies at 16° from c and the last at 13° from a, 66° apart.", "Up to 10 eV, the mean ε₂, smoothed by 0.1 eV, has peaks of 5.4 at 3.9 eV, 6.8 at 6.5 eV, 5.8 at 7.3 eV and 5.0 at 8.9 eV.", "Sunlight (AM1.5G) offers 3.4 mA/cm² above the band gap of 2.76 eV, of which a film 500 nm thick on a mirror, with no reflection at its front, absorbs 1.0 by direct transitions. With only the radiative loss of a perfect absorber with that gap, a film's efficiency would be 2.2%."]}, "run_times": {"this_property": ["HSE06 single point with band energies (8 atoms, 150 k-points, bands at 9 k-points): 14 s on 16 vCPUs (Intel Xeon).", "r²SCAN single point with independent-particle optics (8 atoms, 168 k-points, 84-point k-mesh for the optics, 72 bands, k·p interpolation between the k-points): 24 s on 4 vCPUs (Intel Xeon).", "r²SCAN single point with independent-particle optics (8 atoms, 168 k-points, 1 k-point for the optics, 22 empty bands): 9 s on 4 vCPUs (Intel Xeon).", "Together these used 5.9 vCPU-minutes."]}}